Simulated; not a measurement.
{"formula": "Y3Ni3Ir", "space_group": "Cmcm", "property": "relaxed structure and formation energy", "method": {"name": "r²SCAN", "program": "dft", "known_error": "On alloys and other crystals with few anions or none in our tests, it missed measured formation enthalpies by 0.05 eV per atom and volumes by 1.5% on average. Its competing phases and elements may have used any of our builds. Put on one zero, their energies agreed within 0.13 meV per atom in nine of ten, but about one magnetic run in fifty ended in another state."}, "notes": ["A learned potential took the relaxation's first steps, and DFT finished it. No distortion of lower symmetry was looked for, except any that an order of spins or orbitals brings, so the crystal may be unstable against one.", "The values with spin–orbit coupling rest on a further run, with no atom moved. All the others leave it out.", "The hull is built from a list of measured and predicted phases of these elements, in the same method. Most of those were relaxed by a learned potential and then loosely by DFT, which in a few left the potential's cell as it was.", "In our tests the cohesive energies of 22 transition metals missed by 0.4 eV per atom on average, and a compound carries its elements' errors in proportion.", "The states at the Fermi level are averaged over about 0.1 eV.", "A label such as Y1 counts that element's sites, in the structure's order.", "The formation energy is relative to hcp Y (ferromagnetic in r²SCAN, unlike the real metal; the moments lower that metal by about 40 meV per Y atom), ferromagnetic fcc Ni and fcc Ir.", "Our list of phases has no other structure of this formula, so none was compared."], "values": {"formation_energy_eV_per_atom": -0.487, "energy_above_hull_meV_per_atom": 57, "cohesive_energy_eV_per_atom": 5.26, "band_gap_eV": 0.0, "states_at_fermi_level_per_eV_per_atom": 0.63, "unenhanced_sommerfeld_coefficient_mJ_per_K2_per_mol_of_atoms": 1.47, "density_g_per_cm3": 8.09, "volume_Å3_per_atom": 18.62, "magnetic_order": "none", "formation_energy_with_spin_orbit_eV_per_atom": -0.486, "band_gap_with_spin_orbit_eV": 0.0, "states_at_fermi_level_with_spin_orbit_per_eV_per_atom": 0.63, "dimensions_of_bonding": 3, "is_polar": false, "nearest_neighbours_Å": {"Ni–Ni": 2.4, "Ni–Ir": 2.48, "Y–Ni": 2.79}, "neighbours": {"Y1": "7 Ni (1 at 2.86, 2 at 2.87 and 4 at 3.07 Å), 2 Ir at 3.21 Å and 6 Y (2 at 3.38 and 4 at 3.49 Å)", "Y2": "6 Ni at 2.79 to 2.97 Å, 3 Ir (1 at 2.98 and 2 at 3.26 Å) and 5 Y (1 at 3.38, 2 at 3.39 and 2 at 3.49 Å)", "Ni1": "2 Ni at 2.40 Å (121° apart) and 7 Y (1 at 2.86, 2 at 2.87 and 4 at 2.97 Å)", "Ni2": "2 Ni at 2.40 and 2.61 Å, 2 Ir at 2.48 Å and 6 Y at 2.79 to 3.07 Å", "Ir": "4 Ni at 2.48 Å and 8 Y (2 at 2.98, 2 at 3.21 and 4 at 3.26 Å) [icosahedron]"}, "lowest_mixture_of_other_formulas": [{"formula": "Y15Ni32", "space_group": "F-43m", "share_of_atoms": 0.587, "formation_energy_eV_per_atom": -0.371, "structure_is_from": "the Materials Project"}, {"formula": "Y5Ir3", "space_group": "P4/ncc", "share_of_atoms": 0.355, "formation_energy_eV_per_atom": -0.832, "structure_is_from": "the Materials Project"}, {"formula": "Y2Ni3Ir", "space_group": "R-3m", "share_of_atoms": 0.058, "formation_energy_eV_per_atom": -0.533, "structure_is_from": "Alexandria"}], "energy_above_that_mixture_meV_per_atom": 57}, "structure": {"cell": {"a": 4.224, "b": 9.614, "c": 12.836}, "sites": [["Y", "4c", 0, 0.0107, 0.25], ["Y", "8f", 0, 0.2794, 0.6011], ["Ni", "4c", 0, 0.3081, 0.25], ["Ni", "8f", 0, 0.4307, 0.0873], ["Ir", "4a", 0, 0, 0]], "relaxed_in": "r²SCAN", "before_relaxation": {"source": "a calculated one from the Alexandria database", "space_group": "Cmcm", "cell": {"a": 4.264, "b": 9.769, "c": 12.758}, "sites": [["Y", "4c", 0, 0.0087, 0.25], ["Y", "8f", 0, 0.2811, 0.6014], ["Ni", "4c", 0, 0.3019, 0.25], ["Ni", "8f", 0, 0.4298, 0.0882], ["Ir", "4a", 0, 0, 0]]}}, "notes_on_the_results": {"notes": ["No lower state came from starting with parallel or opposed spins."]}, "run_times": {"relaxation_and_ground_state": ["The learned potential PET-OMat, first guess at the structure, which DFT may not use (14 atoms): 8 s on 4 vCPUs (Intel Xeon).", "r²SCAN single point, 2 runs (14 atoms): 18 s (180 k-points, light settings) and 22 s (40 k-points, spin-polarised) on 4 vCPUs (Intel Xeon).", "r²SCAN single point, 9 runs: from 7 s (14 atoms, 180 k-points, spin-polarised, light settings) to 34 s (28 atoms, 90 k-points, spin-polarised, light settings) on 16 vCPUs, summing to 2.4 min.", "r²SCAN relaxation (14 atoms, 160 k-points, 5 steps): 20 s on 16 vCPUs (Intel Xeon).", "r²SCAN single point with band energies (14 atoms, 160 k-points, bands at 198 k-points): 30 s on 16 vCPUs (Intel Xeon).", "r²SCAN single point with density of states (14 atoms, 96 k-points, 768-point k-mesh for the density of states): 18 s on 16 vCPUs (Intel Xeon).", "r²SCAN+SOC single point with density of states (14 atoms, 96 k-points, 768-point k-mesh for the density of states): 68 s on 16 vCPUs (Intel Xeon).", "Together these used 78 vCPU-minutes."]}}